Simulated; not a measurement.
{"formula": "Hf8C3N3S2", "space_group": "P-3m1", "property": "plasma frequency and Fermi velocity", "method": {"name": "r²SCAN", "program": "The DFT code and BoltzTraP2 26.3.1", "known_error": "In our tests on 28 metals, its plasma frequencies missed the measured ones by 13% in the median and were mostly too high, most of all in the magnets Fe and FeSn, at 1.7 and 2.6 times the measured."}, "notes": ["BoltzTraP2 interpolated the bands from 842 irreducible k-points. The sums over the Fermi surface are at 300 K, without spin–orbit coupling. The plasma frequency is Drude's, unscreened. All electrons are taken to have one mean free path λ, which isn't calculated. Correlations that make electrons heavier are left out."], "values": {"plasma_frequency_eV": 3.07, "rms_fermi_velocity_1e5_m_per_s": 4.33, "resistivity_times_mean_free_path_1e-16_ohm_m2": 25.5, "lowest_plasma_frequency_eV": 2.53, "highest_plasma_frequency_eV": 3.3, "resistivity_times_mean_free_path_along_best_axis_1e-16_ohm_m2": 21.8, "resistivity_times_mean_free_path_along_worst_axis_1e-16_ohm_m2": 38.9}, "structure": {"cell": {"a": 3.3, "c": 22.538}, "sites": [["Hf", "2c", 0, 0, 0.1713], ["Hf", "2c", 0, 0, 0.3335], ["Hf", "2d", "1/3", "2/3", 0.0572], ["Hf", "2d", "1/3", "2/3", 0.4409], ["C", "1a", 0, 0, 0], ["C", "2d", "1/3", "2/3", 0.8795], ["N", "1b", 0, 0, 0.5], ["N", "2d", "1/3", "2/3", 0.6112], ["S", "2d", "1/3", "2/3", 0.2539]], "relaxed_in": "r²SCAN", "starting_structure": "a calculated one from the Open Quantum Materials Database"}, "ground_state": {"method": "r²SCAN", "program": "dft", "energy_above_hull_meV_per_atom": 100, "magnetic_order": "none"}, "notes_on_the_results": {"notes": ["The plasma frequency is 3.30 eV in the ab plane and 2.53 along c, with a root mean square of 3.07. On their own k-mesh, these sums have 0.25 states per eV and atom at the Fermi level.", "The resistivity times λ is 21.8 × 10⁻¹⁶ Ω m² in the ab plane and 38.9 along c, with a harmonic mean of 25.5."]}, "run_times": {"this_property": ["r²SCAN single point with band energies, 7 runs (16 atoms, 288 k-points): from 25 s (bands at 48 k-points) to 75 s (bands at 320 k-points) on 16 vCPUs (Intel Xeon), summing to 6.0 min.", "BoltzTraP2, band interpolation and Boltzmann transport, 4 runs (16 atoms, 7 bands): from 3 s (48 irreducible k-points) to 10 s (842 irreducible k-points) on 4 vCPUs (AMD EPYC), summing to 22 s.", "Together these used 97 vCPU-minutes."]}}